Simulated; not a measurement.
{"formula": "MoCo2B4", "space_group": "Immm", "property": "surface energy and work function", "of": {"face": "(0 1 1)", "termination": "half a plane of Mo, with Co at 0.55 Å beneath it as cut"}, "method": {"name": "r²SCAN on a slab", "program": "dft", "known_error": "In our r²SCAN tests, work functions were 0.2 eV too low on average and up to 0.7 (37 faces of 16 crystals), and five elements' mean surface energies within 21% of measurement; compounds' are untested."}, "notes": ["The slab has no spin, so any moment that Co would take up at the face is left out.", "The surface stress is rough: in our test on one face of a metal, it went from 0.8 to 1.9 N/m with the mesh and the thickness.", "The cut leaves half of one plane on each side, and a face that ends in a whole plane can have very different values.", "The cut breaks 31.3 Co–B (2.05 to 2.18 Å), 31.3 Mo–B (2.33 to 2.42 Å), 10.4 Co–Co (2.67 Å), 10.4 Mo–Co (2.74 Å) and 5.2 Mo–Mo (3.04 Å) bonds per nm², for the two new faces together.", "The slab is bare and stoichiometric. A learned potential (PET-OMat) chose its cut and starting positions, from which r²SCAN relaxed it. A reconstruction may have been missed, and no other thickness was tried.", "The remaining notes are on the crystal's structure and ground state.", "r²SCAN puts the magnetic metals Cr, Fe and Co too low in energy beside many of their compounds, so one that has been made can seem unstable, most of all where that element is among its competing phases."], "structure": {"cell": {"a": 3.013, "b": 3.045, "c": 12.366}, "sites": [["Mo", "2a", 0, 0, 0], ["Co", "4j", 0.5, 0, 0.1855], ["B", "4i", 0, 0, 0.425], ["B", "4j", 0.5, 0, 0.3477]], "relaxed_in": "r²SCAN", "starting_structure": "a calculated one from the Materials Project", "slab": {"atoms": 56, "thickness_A": 11.8, "surface_cell": {"a": 3.01, "b": 12.74, "gamma": 90.0}}}, "values": {"surface_energy_J_per_m2": 3.41, "work_function_eV": 4.45, "tensile_surface_stress_averaged_over_directions_N_per_m": 1.3, "outer_atoms_move_out_from_slab_middle_A": {"Mo": -0.19}}, "ground_state": {"method": "r²SCAN", "program": "dft", "energy_above_hull_meV_per_atom": 12, "magnetic_order": "none"}, "notes_on_the_results": {"notes": ["Another cut of this face gives 3.18 J/m²."]}, "run_times": {"this_property": ["The learned potential PET-OMat, first guess at the structure, which DFT may not use (7 atoms): 8 s on 4 vCPUs (AMD EPYC).", "The learned potential PET-OMat, screening and relaxations of candidate slabs, 3 runs (at most 112 atoms): from 42 s (1 face) to 2.1 min (14 faces) on 16 vCPUs (Intel Xeon), summing to 3.5 min.", "r²SCAN relaxation in a fixed cell, 4 runs (cell with vacuum): from 22 s (21 atoms, 144 k-points, 7 steps) to 57 s (56 atoms, 36 k-points, 5 steps) on 16 vCPUs (AMD EPYC), summing to 2.5 min.", "r²SCAN single point, 8 runs: from 18 s (7 atoms, 3,861 k-points) to 83 s (42 atoms, 117 k-points, cell with vacuum) on 16 vCPUs (AMD EPYC), summing to 4.8 min.", "Together these used 2.9 vCPU-hours.", "These runs were for 4 cuts of its faces together."]}}